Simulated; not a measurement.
{"formula": "Pd2Pt8Ge", "space_group": "C2/m", "property": "band gap", "method": {"name": "HSE06, without phonons or spin–orbit coupling", "program": "dft", "known_error": "In our tests HSE06 closed several narrow gaps, of up to 0.3 eV, and an optical one of 0.75 eV. A zero can also be false where the real crystal has a lower symmetry."}, "structure": {"cell": {"a": 14.064, "b": 3.991, "c": 6.17, "beta": 105.58}, "sites": [["Pd", "4i", 0.2761, 0, 0.3678], ["Pt", "4i", 0.089, 0, 0.4327], ["Pt", "4i", 0.1785, 0, 0.9091], ["Pt", "4i", 0.3654, 0, 0.827], ["Pt", "4i", 0.4545, 0, 0.2769], ["Ge", "2a", 0, 0, 0]], "relaxed_in": "r²SCAN", "starting_structure": "a calculated one from the Alexandria database"}, "values": {"band_gap_eV": 0.0, "band_gap_with_spin_orbit_eV": null}, "ground_state": {"method": "r²SCAN", "program": "dft", "energy_above_hull_meV_per_atom": 58, "band_gap_eV": 0.0, "band_gap_with_spin_orbit_eV": 0.0, "magnetic_order": "none"}, "notes_on_the_results": {"notes": ["HSE06 with spin–orbit coupling wasn't run, since so plain a metal would have no gap with it either."]}, "run_times": {"this_property": ["HSE06 single point with band energies (11 atoms, 135 k-points, bands at 16 k-points): 42 s on 16 vCPUs (Intel Xeon)."]}}